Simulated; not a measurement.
{"formula": "CuCoAs2O7", "space_group": "P1", "property": "effective masses", "method": {"name": "r²SCAN+U without spin–orbit coupling or phonons, as the bare bands' conductivity masses, averaged over each edge's carriers at 300 K", "program": "The DFT code and BoltzTraP2 26.3.1"}, "notes": ["A carrier's mass is the harmonic mean over directions.", "The distance to the next band is the least at one k-point, among the states within 0.1 eV of the edge.", "The moments are held in their order, which a real crystal may have lost at 300 K. Another order, even of nearly the same energy, can halve or double a heavy mass.", "These masses can depend strongly on the U, and with the same U two codes differed by a quarter in one of our tests. Real carriers in such a crystal may hop as small polarons, which are left out.", "The remaining notes are on the crystal's structure and ground state.", "r²SCAN binds monovalent Cu in oxides too weakly against divalent Cu and the metal, by about 0.1 eV for each Cu atom in our test against measurement. So it makes Cu₂O unstable against CuO and Cu, though the real one is stable.", "r²SCAN+U can choose the wrong magnetic order, or give one to a crystal that really has none."], "caution": "Some of these results are doubtful; see the notes after them.", "values": {"electron_mass_mₑ": 8.4, "electron_masses_by_direction_mₑ": {"at 8° from the normal to the ab plane": 4.5, "at 9° from the normal to the ac plane": 10, "at 6° from a": 26}, "electron_density_of_states_mass_mₑ": 9.4, "effective_density_of_conduction_states_at_300_K_per_cm3": 7.2e+20, "distance_to_the_next_conduction_band_of_its_spin_eV": 2.12, "hole_mass_mₑ": 9.9, "hole_masses_by_direction_mₑ": {"at 8° from [011]": 5.9, "at 6° from [01−1]": 9.2, "at 7° from the normal to the bc plane": 39}, "hole_density_of_states_mass_mₑ": 7.2, "effective_density_of_valence_states_at_300_K_per_cm3": 4.9e+20, "distance_to_the_next_valence_band_of_its_spin_eV": 0.06}, "structure": {"cell": {"a": 4.807, "b": 5.418, "c": 5.405, "alpha": 103.19, "beta": 98.29, "gamma": 100.97}, "sites": [["Cu", "1a", 0, 0, 0], ["Co", "1a", 0.0714, 0.59, 0.3518], ["As", "1a", 0.4813, 0.4736, 0.8858], ["As", "1a", 0.6785, 0.0249, 0.4668], ["O", "1a", 0.259, 0.3424, 0.0609], ["O", "1a", 0.3346, 0.6129, 0.6798], ["O", "1a", 0.3526, 0.8834, 0.2835], ["O", "1a", 0.6282, 0.2144, 0.7563], ["O", "1a", 0.7917, 0.6816, 0.0722], ["O", "1a", 0.8652, 0.2112, 0.308], ["O", "1a", 0.8962, 0.861, 0.6084]], "relaxed_in": "r²SCAN+U (U = 2.3 eV on Co)", "starting_structure": "a calculated one from the Open Quantum Materials Database"}, "ground_state": {"method": "r²SCAN+U", "program": "dft", "energy_above_hull_meV_per_atom": 34, "magnetic_order": "antiferromagnetic"}, "notes_on_the_results": {"notes": ["The gap of these bands, 1.04 eV, is well under HSE06's, 2.66, but HSE06 can overstate the gaps of such compounds, so either may be the nearer.", "The magnetic cell is twice as large as the crystal's primitive cell. That folds the bands, so the next band can be the same one, brought from another wavevector.", "The remaining notes are on the crystal's structure and ground state.", "The crystal's relaxation moved far from the starting structure.", "The crystal has moments on Cu, which has no U, and in our tests on such compounds the gap in r²SCAN+U was typically a third of HSE06's."], "on_the_method": {"known_error": "We have no test on magnets or on bands as narrow as its electrons' and holes', whose masses depend strongly on the functional and the U, and whose real carriers often hop as small polarons."}}, "run_times": {"this_property": ["r²SCAN+U single point with band energies, 5 runs (22 atoms, 168 k-points, spin-polarised): from 42 s (bands at 1 k-point) to 2.9 min (bands at 320 k-points) on 16 vCPUs (AMD EPYC), summing to 9.8 min.", "BoltzTraP2, band interpolation and Boltzmann transport (22 atoms, 8 bands, 368 irreducible k-points): 5 s on 4 vCPUs (Intel Xeon).", "Together these used 2.6 vCPU-hours."]}}